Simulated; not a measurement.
{"title": "Electromigration: the electrons' wind on Al as it jumps into a vacancy of ZrAl", "method": "Plane-wave PAW DFT, at 570 eV with a Fermi–Dirac smearing of 0.1 eV and no spin–orbit coupling, in a cell of 96 sites at the cold lattice. r²SCAN relaxed this named jump's ends, from shaken starts, and its path, by a nudged elastic band of five images that also tried three routes to the side, and searched its start and top for lower electronic states. Other routes through the crystal weren't searched here. On a spline through that band, and with no further relaxation, 11 images (half of them by symmetry) gave self-consistent Hamiltonians on 4×4×4 k-points, which the program projected on s, p and d orbitals on 2×2×2. The highest energy is that of a parabola through the top three. The wind is from our own script, and not from that program. It sets each Hamiltonian into the infinite crystal, solves for the scattered waves at the Fermi level (broadened by 0.06 eV) to all orders, fills them as a current would with one relaxation time for all, in both spins, and sums their work on the atom and its yielding neighbours. Between images it interpolates the Hamiltonians by a cubic, and takes more points of that wherever the force peaks. PBEsol and RPBE take the same path, scaled to each one's own volume of the crystal, and start from the same spin state. This is a jump in the bulk, whereas atoms in a thin line mostly move along its boundaries and faces.", "our tests": "From cells of 64 sites to ones of 108 or 125, r²SCAN's K changed by 1 to 11% for the own atoms of Al, Cu and Mo, by 9 µΩ·cm (over half of a value near zero) for Rh's, and by 40% for Ni in NiAl. From about 100 sites to twice as many, it changed by 7% for that jump and by 4% for one of Al in CuAl2. Twice as many images changed it by 2% or less for Mn in Cu and Nb in Al3Nb, by 3 and 12 µΩ·cm (17% and nearly all, of values near zero) for Ir in IrAl and Rh in RhSi, and by 6 to 48% for Co in Cu, Rh, Ir, W and Co2Si, whose electronic state seems to switch on the way. A band of 11 images changed it by at most 5% in five crooked jumps, and twice the broadening raised Mo's by 11%. On unrelaxed jumps in PBEsol, a rough second route through the program's own linear response gave the force at the top within about 15% in Cu and Al and 35% in Mo. The single relaxation time is untested, and matters most where electrons and holes nearly cancel.", "lab check": "This method missed its lab check. Against 14 firmly measured effective charges times resistivities, nearly all in noble or simple metals, the main method had the wrong sign in 1 (sodium, whose cold cell distorted), and erred by a factor of 1.7 on average, with a wrong sign counted as tenfold. Against 14 less certain ones it had the wrong sign in 4, and the factor was 3.3. In transition metals its sign was wrong in 3 of 4. Most measurements include the direct force, and laboratories differ severalfold. We found none for Ru, Mo, Rh, Ir, W or a compound.", "host": {"formula": "ZrAl", "structure": "CrB type", "space group": "Cmcm (63)", "a, b and c in r²SCAN, Å": [3.37, 10.904, 4.275]}, "jump": {"sites": "from the Al site to another", "length, Å": 2.64, "in units of a, b and c": [0.0, -0.14, 0.5], "its path, in r²SCAN": "With its copies this jump leads only along chains. By itself it then carries matter only that way, so K along the jump needn't be that of the drift."}, "result": {"about": "K is the current's work over the whole jump, divided by the jump's length, the charge e and the current density. It's negative where the atom is pushed along the electrons' flow, towards the anode, and K over the metal's resistivity is the wind's part of this jump's effective charge Z*. The field's direct force isn't in it. An element's measured Z* combines all the jumps that carry it through the crystal, and a solute's also has the flow of vacancies around it.", "the wind's coefficient K, in µΩ·cm, for a current along the jump": {"r²SCAN": -147, "PBEsol": -117, "RPBE": -122}, "K with the Fermi level 0.05 eV lower and higher, in r²SCAN": [-158, -135], "direction": "As calculated, with the current along the jump, the wind pushes it along the electrons' flow in each method, and their range is 23% of their mean. K's real sign may be the opposite, since this method often had the wrong sign against the few, uncertain measurements in transition metals. This record's doubts may reach the sign too.", "K for other currents, over the jump's length in their direction, in r²SCAN": {"along b": -92, "along c": -176}, "the size of its mean force at 10 MA/cm², in r²SCAN, eV/µm": 0.15, "the highest energy over the start, with no current, eV": {"r²SCAN": 1.12, "PBEsol": 0.95, "RPBE": 0.95}, "rates": {"about": "The common logarithm of (kT/h) exp(−E/kT), per second, for this jump once the vacancy is there, with the highest energy as E. The prefactor is assumed, so it may be a power of ten or two off. In our tests, larger cells changed such barriers by up to 7%, or by up to about 2.5 powers of ten at 105 °C.", "105 °C": {"r²SCAN": -2.0, "PBEsol": 0.2, "RPBE": 0.2}, "400 °C": {"r²SCAN": 4.8, "PBEsol": 6.0, "RPBE": 6.0}}}, "along the path, in r²SCAN": {"the atom's progress along the jump at each image, Å": [0.03, 0.2, 0.43, 0.72, 1.03, 1.32, 1.62, 1.92, 2.21, 2.44, 2.61], "energy at each image, eV": [0.0, 0.09, 0.32, 0.7, 1.01, 1.12, 1.01, 0.7, 0.32, 0.09, 0.0], "K in each stretch between images, µΩ·cm": [-128, -220, -228, -132, -52, -52, -132, -229, -221, -129], "its nearest atoms in r²SCAN, Å": {"at the start": ["1 Al at 2.62", "2 Zr at 2.86", "1 Zr at 2.90", "1 Zr at 2.91", "1 Zr at 2.94", "2 Zr at 2.97"], "at the top": ["4 Zr at 2.79", "2 Al at 3.16"]}, "the whole defect's resistivity, µΩ·cm per at.%": {"by our script, with Ziman's formula, along the jump": {"at the start": 36.3, "at the middle image": 46.9}, "at the start, as a mean over directions": {"by that formula": 29.8, "by the program's own solver, in r²SCAN": 27.4}}}, "doubts": ["Some of these results are doubtful; see the notes after them."], "series": ["The electrons' wind on the host atoms in conductors for wiring"], "structures, in r²SCAN": {"crystal": {"primitive vectors, Å": [[3.3703, 0.0, 0.0], [0.0, 0.0, 4.2747], [1.6852, -5.4522, 0.0]], "atoms, Å": ["Zr 3.3703 -1.7376 3.206", "Zr 1.6852 -3.7146 1.0687", "Al 3.3703 -4.6778 3.206", "Al 1.6852 -0.7744 1.0687"], "supercell, in primitive vectors": [[3, -2, 0], [3, 2, 0], [-1, -2, 2]]}, "the jump's two sites, Å": [[3.3703, -4.6778, 3.206], [3.3703, -6.2266, 5.3433]], "the atom and its nearest at the start, from its first site": ["Al 0.001 -0.023 0.02", "Al 0 -1.548 -2.113", "Zr 1.682 0.921 2.138", "Zr -1.681 0.92 2.137", "Zr -1.674 0.975 -2.134", "Zr 1.675 0.975 -2.134", "Zr 0 2.913 -0.002", "Zr 1.657 -2.485 0.087", "Zr -1.657 -2.485 0.087", "Al 3.372 0.005 0.008", "Al -3.371 0.005 0.008", "Al 3.301 -1.55 -2.113", "Al -3.302 -1.55 -2.113", "Al 0 -0.023 4.254", "Al 0.001 0.005 -4.272", "Al 3.485 -1.541 2.137", "Al -3.485 -1.541 2.136", "Zr 3.371 2.948 0.009", "Zr -3.373 2.948 0.009", "Al 1.667 3.889 2.137", "Al -1.668 3.889 2.136"], "the atom and its nearest at the top, from its first site": ["Al -0.001 -0.775 1.069", "Zr -1.8 -2.608 -0.021", "Zr -1.801 1.059 2.159", "Zr 1.8 -2.608 -0.021", "Zr 1.8 1.059 2.159", "Al -0.001 -1.537 -2.003", "Al 0 -0.012 4.14", "Al -3.445 -0.003 0.019", "Al -3.445 -1.547 2.118", "Al 3.444 -1.546 2.118", "Al 3.445 -0.002 0.019", "Zr 0 -4.467 2.078", "Zr 0 2.918 0.06", "Zr -1.641 0.933 -2.024", "Zr 1.64 0.933 -2.024", "Zr -1.641 -2.482 4.161", "Zr 1.64 -2.482 4.161", "Al -3.377 -1.537 -2.123", "Al -3.377 -0.012 4.26", "Al 3.377 -1.537 -2.123", "Al 3.377 -0.011 4.26"]}, "notes_on_the_results": {"doubts": ["The search found moments, which the wind's runs have, but the path was relaxed without them."]}, "run_times": ["r²SCAN relaxation of the perfect crystal (4 atoms): 30 s on 8 vCPUs (AMD EPYC).", "r²SCAN relaxations and nudged elastic band in the DFT code (95 atoms): 5,243 s on 16 vCPUs (Intel Xeon).", "r²SCAN single points along a jump, with their models in local orbitals, in the DFT code (95 atoms): 8,018 s on 32 vCPUs (Intel Xeon).", "PBEsol stresses of the perfect crystal, for its volume, in the DFT code (4 atoms): 72 s on 8 vCPUs (AMD EPYC).", "PBEsol single points along a jump, with their models in local orbitals, in the DFT code (95 atoms): 3,089 s on 32 vCPUs (AMD EPYC 9755).", "RPBE stresses of the perfect crystal, for its volume, in the DFT code (4 atoms): 73 s on 8 vCPUs (AMD EPYC).", "RPBE single points along a jump, with their models in local orbitals, in the DFT code (95 atoms): 2,126 s on 32 vCPUs (Intel Xeon).", "r²SCAN residual resistivity in the DFT code, in which at least one calculation stopped for want of memory: 1,153 s on 16 vCPUs (Intel Xeon).", "r²SCAN residual resistivity in the DFT code (95 atoms): 33 s on one H100."]}